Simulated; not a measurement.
{"formula": "Mg3MnRh4", "space_group": "Pmmm", "property": "Bader charges", "method": {"name": "r²SCAN, with Bader's analysis of the density", "program": "our DFT code", "known_error": "In our tests on over 100 crystals, our DFT code's and VASP's mean charges of an element differed by 0.01 e in the median, and by about 0.3 e at most, in perchlorates, where our DFT code's match a calculation with all the electrons."}, "notes": ["Sites are numbered by element in the order of the structure's list, and are given only where an element's atoms differ by 0.05 e or more.", "A Bader charge is not an oxidation state: in a salt it's usually smaller, and in an alloy it also counts how the atoms share the space.", "Our own script averages the atoms' charges, and gives any maximum of the density on a bond between two like atoms of a non-metal or metalloid to those atoms.", "Electrons between the atoms, as in an electride, count as an atom's unless the density has a maximum there.", "The remaining notes are on the crystal's structure and ground state.", "r²SCAN can give a metal moments that are too large, or that the real one lacks, and can choose the wrong order."], "caution": "The crystal's structure or ground state is in some doubt; see the notes after the results.", "structure": {"cell": {"a": 3.071, "b": 4.341, "c": 8.68}, "sites": [["Mg", "1a", 0, 0, 0], ["Mg", "2r", 0, 0.5, 0.2504], ["Mn", "1c", 0, 0, 0.5], ["Rh", "1f", 0.5, 0.5, 0], ["Rh", "1h", 0.5, 0.5, 0.5], ["Rh", "2s", 0.5, 0, 0.2585]], "relaxed_in": "r²SCAN", "starting_structure": "a calculated one from the Alexandria database"}, "values": {"mean_charges_e": {"Mg": 1.59, "Mn": 0.77, "Rh": -1.38}, "charges_of_unlike_sites_e": {"Rh1": -1.65, "Rh2": -1.13, "Rh3": -1.37}, "mean_basin_volumes_Å3": {"Mg": 5.1, "Mn": 10.9, "Rh": 22.4}}, "ground_state": {"method": "r²SCAN", "program": "our DFT code", "energy_above_hull_meV_per_atom": 2, "magnetic_order": "antiferromagnetic"}, "notes_on_the_results": {"notes": ["The remaining notes are on the crystal's structure and ground state.", "A non-collinear magnetic order, of which none was calculated, is likely to be lower."]}, "run_times": {"this_property": ["Our DFT code, r²SCAN single point with Bader charges (32 atoms, 192 k-points, spin-polarised): 95 s on 16 vCPUs (AMD EPYC)."]}}